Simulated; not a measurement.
{"step": "O2* → 2 O*", "face": "HfSi(210)", "about": "Part of a network of reactions for the thermal atomic layer deposition of HfSi on itself. The slab was cut from the crystal at rev-vdW-DF2's lattice (a = 6.878, b = 3.778, c = 5.234 Å), and is 6.0 Å thick, with its lowest 42% of atoms held and Si outermost. In rev-vdW-DF2 it had the lowest surface energy of 39 endings of 9 low-index faces that aren't polar, each in its smallest cell, at chemical potentials midway between those of the film's equilibria with its two neighbouring solids. In rev-vdW-DF2's tests of this slab with Cl, CO and an adatom, a finer k-mesh than the energies' moved an energy of adsorption by up to 0.004 eV (0.2%), a wider cell (where the site was the same) by 0.009 eV (0.5%), and more held layers by 0.07 eV (4.1%), where the percentages are of those energies' mean size.", "method": "Plane-wave PAW DFT in our DFT code. rev-vdW-DF2 made the structures and vibrations, from starts that learned potentials proposed, and r²SCAN+rVV10, optB88-vdW and RPBE are single points on those structures. optB88-vdW is close kin to rev-vdW-DF2, so their agreement shows little, and RPBE has no dispersion, so it binds large fragments too weakly. A star marks what is adsorbed. Each fragment is alone in its cell on a clean face, where a film that grows is crowded and rough. Energies are electronic, with no zero-point energy unless they say so. The slab is Hf24Si24, with its lowest 20 atoms held, in a cell of 1.07 nm² by 20 Å, with a dipole correction. Its k-mesh is 2×2 shifted for structures and 3×3 for energies, which are extrapolated from a Gaussian smearing of 0.2 eV. Each energy had a search for lower electronic states. rev-vdW-DF2's also tested for a magnet, and the other methods have spin only where it found one. Wavenumbers are with the slab held still, so by the reduced mass the stretch of a bond to one of its atoms is too low, by up to about half where that atom is much the lighter. Reactants and products are each at their lowest found, and apart, from runs that aren't among those timed here. For a metal complex that any cycle doses, a whole silane, H2, O2, O3 and N2O, that is only among the forms in which it lands from the gas. Free molecules and solids were relaxed in rev-vdW-DF2 too, in cells and meshes of their own, and each method has one cutoff for them and the slab. Atoms count as bonded within 1.22 times the sum of their covalent radii plus 0.1 Å, and hollows of different stacking aren't told apart.", "search": "The learned potential PET-MAD began 18 scans and 40 guesses with the bonds half made, and refined the lowest, which it also tried at 24 other places. Another learned potential climbed from 32 copies of the lowest tops. DFT tried 3 of the lowest paths, and a lower one may exist. Moves between sites and conformers are taken to be faster than the step. One calculator jumped between all these structures, which is the likely cause of any warning on its trajectory's energy.", "known_errors": ["Against 15 barriers of small molecules on Ru, Rh, Ir and NiAl, derived from measurements (three are those of functionals that match molecular beams, one of them RPBE), the mean absolute error was 0.41 eV (46% of the mean size) in rev-vdW-DF2, 0.50 (55%) in r²SCAN+rVV10, 0.35 (39%) in optB88-vdW and 0.16 (18%) in RPBE. On average rev-vdW-DF2 put the 7 from the gas 0.56 eV (77%) too low, the 5 splittings on the surface 0.29 eV (31%) too low and the 3 recombinations 0.28 eV (22%) too high. In rev-vdW-DF2, 29 differences between them of over 0.2 eV (0.87 on average) were 58% off, and 86% had the right sign. So rev-vdW-DF2 missed our pass mark (0.2 eV and 25%, with differences under 50% off and 85% right in sign). RPBE met it. Trends between faces are barely tested. No measured case had a halogen, a precursor or a large ligand, or was on Mo or a silicide.", "A random 162 steps were searched again on PET-MAD alone, about three times as hard and from another seed. In rev-vdW-DF2 its top was over 0.1 eV lower (about 14% of a typical barrier) in 24, and that much higher in 11. Only 10 of the lower ones were converged saddles that lead to the products, and those were at most 0.5 eV lower.", "As a test of the program alone, VASP made r²SCAN+rVV10 single points on the same structures for 1099 steps of smaller fragments without spin. Its barriers differed from our DFT code's by a mean 0.004 eV (0.6% of their mean size), and by at most 0.03."], "outcome": "The top is a saddle that was converged on DFT's forces, with a negative curvature along its mode. DFT relaxations from its two sides gave the structures before and after it. Those could stop at 0.05 eV/Å, so either may be a shelf and no true minimum. The saddle's mode hardly changes the reacting O–O distance, so it's mainly another motion, such as a turn, a slide or an approach to the slab.", "top_above_the_reactants_eV": {"rev-vdW-DF2": 0.16, "r²SCAN+rVV10": 0.14, "optB88-vdW": 0.14, "RPBE": 0.11, "range": "0.05 eV, 36% of their mean size (0.02 eV without RPBE)"}, "top_above_the_free_molecule_eV": {"rev-vdW-DF2": -2.79, "r²SCAN+rVV10": -2.66, "optB88-vdW": -2.91, "RPBE": -2.01, "range": "0.90 eV, 35% of their mean size (0.25 eV without RPBE)", "signs": "agree"}, "reaction_energy_eV": {"rev-vdW-DF2": -5.44, "r²SCAN+rVV10": -5.8, "optB88-vdW": -5.48, "RPBE": -5.18, "range": "0.62 eV, 11% of their mean size (0.36 eV without RPBE)", "signs": "agree"}, "rates": {"about": "By transition-state theory, at kT/h over the highest in free energy of the top and the two sides, with no tunnelling, diffusion or count of equivalent paths. Where two fragments meet, a constant is per site, and is to be multiplied by both coverages. The adsorbate's atoms vibrate harmonically on a rigid slab, with imaginary modes and those under 50 cm⁻¹ raised to that, which understates the entropy of what is loosely bound.", "°C": [200, 300, 400], "forward": {"rev-vdW-DF2_zero_point_change_to_the_top_eV": 0.0, "rev-vdW-DF2_prefactor_over_the_top_at_300_°C_per_s": "3.2e+12", "log10_rate_constant_per_s": {"rev-vdW-DF2": [10.8, 11.1, 11.3], "r²SCAN+rVV10": [11.0, 11.2, 11.4], "optB88-vdW": [11.0, 11.3, 11.5], "RPBE": [11.3, 11.5, 11.7], "range": [0.5, 0.4, 0.4], "range_without_RPBE": [0.2, 0.2, 0.2]}}, "backward": {"rev-vdW-DF2_zero_point_change_to_the_top_eV": -0.03, "rev-vdW-DF2_prefactor_over_the_top_at_300_°C_per_s": "2.6e+13", "log10_rate_constant_per_s": {"rev-vdW-DF2": [-46.0, -35.5, -28.2], "r²SCAN+rVV10": [-49.6, -38.6, -30.8], "optB88-vdW": [-46.1, -35.7, -28.4], "RPBE": [-42.7, -32.8, -25.9], "range": [6.9, 5.8, 4.9], "range_without_RPBE": [3.6, 3.1, 2.6]}}, "from_the_gas": {"about": "Of an ideal gas that is trapped at every collision, and then either leaves or takes this step, on 15 sites a nm².", "collisions_per_site_and_s_at_10_Pa": [14000.0, 13000.0, 12000.0], "log10_chance_per_collision": {"rev-vdW-DF2": [0.0, 0.0, 0.0], "r²SCAN+rVV10": [0.0, 0.0, 0.0], "optB88-vdW": [0.0, 0.0, 0.0], "RPBE": [0.0, 0.0, 0.0], "range": [0.0, 0.0, 0.0], "range_without_RPBE": [0.0, 0.0, 0.0]}}}, "in_rev-vdW-DF2": {"apart": {"O2*": "O to 1 Hf; O to 2 Hf", "O*": "O to 2 Hf and 1 Si"}, "along_the_path": {"before": {"eV_against_the_top_on_the_structures_mesh": -0.05, "parting_O1–O2_Å": 1.44, "bonded": "O to 2 Hf; O to 1 Hf"}, "top": {"eV_against_the_top_on_the_structures_mesh": 0.0, "parting_O1–O2_Å": 1.45, "bonded": "O to 1 Hf (×2)"}, "after": {"eV_against_the_top_on_the_structures_mesh": -5.27, "parting_O1–O2_Å": 3.61, "bonded": "O to 2 Hf and 1 Si (×2)"}}, "at_the_top": {"bonds_to_the_slab_Å": {"O1–Hf(s)": [2.0], "O2–Hf(s)": [2.03]}, "own_bonds_Å": {"O1–O2": 1.45}, "bader_charge_e": -1.18, "bader_charges_e": {"O1": -0.6, "O2": -0.59}, "work_function_eV": {"clean": 4.4, "with_it": 4.9}, "d_band_centre_of_the_bonded_atoms_when_clean_eV": 1.43, "largest_move_of_a_slab_atom_Å": 0.24, "wavenumbers_cm-1": "117i 105 168 408 456 789", "structure_Å": "O1 0.00 0.00 1.44; O2 0.42 1.37 1.25; Hf(s) 0.03 -1.13 -0.22; Hf(s) 0.70 2.05 -0.65"}}, "doubts": ["Some of these results are doubtful; see the notes after them."], "notes_on_the_results": {"doubts": ["On PET-MAD the molecule broke as it landed in 33 of 40 tries, so it probably also has a faster way to split than this one."]}, "run_times": ["a search for a fragment's poses with the learned potential PET-MAD (50 atoms): 236 s on 16 vCPUs (AMD EPYC).", "a search for a step's saddles with the learned potential PET-MAD (50 atoms): 795 s on 16 vCPUs (AMD EPYC).", "rev-vdW-DF2 search for a saddle and its ends in our DFT code, with the learned potential PET-MAD choosing the steps, 2 runs (50 atoms): 522 to 955 s each on 16 vCPUs (Intel Xeon).", "rev-vdW-DF2 relaxation of a slab in our DFT code (48 atoms): 69 s on 16 vCPUs (Intel Xeon).", "rev-vdW-DF2 single point on a slab in our DFT code, with a search for lower electronic states, 3 runs (48 to 50 atoms): 19 to 487 s each on 16 vCPUs (AMD EPYC, Intel Xeon).", "r²SCAN+rVV10 single point on a slab in our DFT code, with a search for lower electronic states, 2 runs (48 to 50 atoms): 103 to 219 s each on 16 vCPUs (AMD EPYC, Intel Xeon).", "optB88-vdW single point on a slab in our DFT code, with a search for lower electronic states, 2 runs (48 to 50 atoms): 36 to 45 s each on 16 vCPUs (Intel Xeon).", "RPBE single point on a slab in our DFT code, with a search for lower electronic states, 2 runs (48 to 50 atoms): 26 to 28 s each on 16 vCPUs (AMD EPYC).", "searches for saddles and their ends with a learned potential, and not DFT (50 atoms): 20 s on one shared H100.", "rev-vdW-DF2 force constants of an adsorbate by finite differences in our DFT code (50 atoms): 115 s on 16 vCPUs (AMD EPYC)."]}